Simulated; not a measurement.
{"formula": "FeBO3", "space_group": "R-3c", "property": "the electronic and static permittivities, Born charges and optical vibrations at Γ", "method": {"name": "the dielectric response, starting from the crystal as relaxed in HSE06+D3", "program": "our DFT code", "run_in": "HSE06+D3", "as_run": ["Our DFT code calculated the response to a field and the vibrations at Γ by perturbation theory in HSE06+D3, for the relaxed crystal, in its magnetic order. The force constants come from a coarser k-mesh than usual, on which soft polar vibrations come out too soft."], "by_quantity": ["birefringence: HSE06+D3, of the electrons alone, at long wavelengths; in size", "refractive index: HSE06+D3, of the electrons alone, at long wavelengths"], "in_general": "Perturbation theory gives the electronic permittivity and, except in most magnets, the Born charges. Where it can't take the ground state's functional, another stands in. Harmonic vibrations give the ions' part. Against measurements, r²SCAN's electronic permittivity was typically 5% off (HSE06's 2%), at worst 31% high or 66% low, and the top frequency 3%. Across 120 crystals, r²SCAN's static permittivity was typically 4% off below 20, and 21% above. Our DFT code gives the electrons' response and force constants. A repeat uses VASP. Our own scripts take slopes where runs give only forces or Berry phases, impose symmetry and sum rules, find the modes, and apply Gonze and Lee's formulas."}, "notes": ["Our DFT code calculated the response to a field and the vibrations at Γ by perturbation theory in HSE06+D3, for the relaxed crystal, in its magnetic order. The force constants come from a coarser k-mesh than usual, on which soft polar vibrations come out too soft."], "caution": "Some of these results are doubtful; see the notes after them.", "values": {"electronic_permittivity": 4.42, "static_permittivity": 14.2, "refractive_index": 2.102, "birefringence": 0.066, "lowest_optical_vibration_at_Γ_in_cm⁻¹": 222, "highest_vibration_at_Γ_without_the_longitudinal_shift_in_cm⁻¹": 1258, "highest_vibration_at_Γ_with_the_longitudinal_shift_in_cm⁻¹": 1405}, "structure": {"cell": {"a": 4.604, "c": 14.429}, "sites": [["Fe", "6b", 0, 0, 0], ["B", "6a", 0, 0, 0.25], ["O", "18e", 0.298, 0, 0.25]], "relaxed_in": "HSE06+D3", "starting_structure": "a measured one from the Crystallography Open Database"}, "notes_on_the_results": {"notes": ["Electronic permittivity ε∞, with the ions held: 4.51 in the plane of a and b and 4.24 along c, with a mean of 4.42. Well below the gap and above the vibrations, the mean gives a refractive index of 2.102, and the birefringence is 0.066, with the lower index for a field along c.", "Born charges in e, as means over directions: Fe +3.99, B +2.46 (principal values +0.99, +3.20 and +3.20), O −2.15 (principal values −2.78, −2.54 and −1.13).", "Static permittivity, with the ions free and the cell held: 13.7 in the plane of a and b and 15.1 along c, with a mean of 14.2. Of the 9.73 that the ions add to the mean, 3.19 comes from the vibration at 347 cm⁻¹ (kinetic energy 62% O and 32% Fe), 2.90 from that at 233 cm⁻¹ (48% O and 45% Fe) and 1.17 from that at 222 cm⁻¹ (70% Fe and 28% O). The polar vibrations' mean frequency, weighted by what each adds and taken over inverse squares, is 287 cm⁻¹.", "Optical vibrations at Γ, without the longitudinal shift, run from 222 to 1258 cm⁻¹, and number 27. The lowest one's kinetic energy is 70% Fe and 28% O, and the highest one's 76% B and 24% O. With the field that a long polar wave brings, the highest frequency in any direction is 1405 cm⁻¹, and that vibration's kinetic energy is 70% B and 30% O."], "on_the_method": {"caveats": ["D3's coefficients change steeply with this crystal's size, which may have given it a false cell, energy, modulus or magnetic order."]}}, "run_times": {"this_calculation": ["Our DFT code, HSE06+D3 DFPT Γ-point phonons with their ground state (10 atoms, 4×4×4 k-mesh, spin-polarised): 13 min on 16 vCPUs (Intel Xeon).", "Our DFT code, HSE06 single point (10 atoms, 4×4×4 k-mesh, spin-polarised): 9 s on 16 vCPUs (AMD EPYC).", "Our DFT code, HSE06 DFPT permittivity and Born charges with their ground state (10 atoms, 4×4×4 k-mesh, 4×4×4 k-mesh for the field's response in a reduced basis, 3×3×3 k-mesh for the exact exchange in that response, spin-polarised): 7.7 min on 16 vCPUs (AMD EPYC).", "Together these used 5.6 vCPU-hours."]}}